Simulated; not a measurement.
{"formula": "Ti2Nb6Mo", "space_group": "P-1", "property": "plasma frequency and Fermi velocity", "method": {"name": "r²SCAN", "program": "The DFT code and BoltzTraP2 26.3.1", "known_error": "In our tests on 28 metals, its plasma frequencies missed the measured ones by 13% in the median and were mostly too high, most of all in the magnets Fe and FeSn, at 1.7 and 2.6 times the measured."}, "notes": ["BoltzTraP2 interpolated the bands from 15446 irreducible k-points. The sums over the Fermi surface are at 300 K, without spin–orbit coupling. The plasma frequency is Drude's, unscreened. All electrons are taken to have one mean free path λ, which isn't calculated. Correlations that make electrons heavier are left out."], "values": {"plasma_frequency_eV": 4.85, "rms_fermi_velocity_1e5_m_per_s": 3.62, "resistivity_times_mean_free_path_1e-16_ohm_m2": 8.54, "lowest_plasma_frequency_eV": 4.55, "highest_plasma_frequency_eV": 5.1, "resistivity_times_mean_free_path_along_best_axis_1e-16_ohm_m2": 7.79, "resistivity_times_mean_free_path_along_worst_axis_1e-16_ohm_m2": 9.42}, "structure": {"cell": {"a": 2.828, "b": 7.027, "c": 8.149, "alpha": 101.11, "beta": 91.05, "gamma": 97.4}, "sites": [["Ti", "2i", 0.13, 0.3313, 0.5551], ["Nb", "2i", 0.2196, 0.6695, 0.112], ["Nb", "2i", 0.3596, 0.9995, 0.6666], ["Nb", "2i", 0.4246, 0.3262, 0.2199], ["Mo", "1a", 0, 0, 0]], "relaxed_in": "r²SCAN", "starting_structure": "a calculated one from the Alexandria database"}, "ground_state": {"method": "r²SCAN", "program": "dft", "energy_above_hull_meV_per_atom": 37, "magnetic_order": "none"}, "notes_on_the_results": {"notes": ["The plasma frequency is 5.10 eV at 23° from the normal to the bc plane, 4.90 at 13° from [1−10] and 4.55 at 6° from c, with a root mean square of 4.85. On their own k-mesh, these sums have 1.20 states per eV and atom at the Fermi level.", "The resistivity times λ is 7.79 × 10⁻¹⁶ Ω m² at 17° from the normal to the bc plane, 8.56 at 14° from [1−10] and 9.42 at 4° from c, with a harmonic mean of 8.54."]}, "run_times": {"this_property": ["r²SCAN single point with band energies, 23 runs (9 atoms, 320 k-points): from 16 s (bands at 242 k-points) to 38 s (bands at 1,404 k-points) on 16 vCPUs (AMD EPYC), summing to 11 min.", "BoltzTraP2, band interpolation and Boltzmann transport, 3 runs (9 atoms, 11 bands): from 6 s (242 irreducible k-points) to 19 s (1,924 irreducible k-points) on 4 vCPUs (AMD EPYC), summing to 31 s.", "BoltzTraP2, band interpolation and Boltzmann transport, 2 runs (9 atoms, 11 bands): 69 s (5,384 irreducible k-points) and 18 min (15,446 irreducible k-points) on 32 vCPUs (AMD EPYC).", "Together these used 13 vCPU-hours."]}}